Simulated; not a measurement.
{"formula": "MnOF", "space_group": "Imma", "property": "lattice thermal conductivity", "of": {"temperature_K": 300}, "method": {"name": "the phonons' Boltzmann equation with three-phonon, four-phonon and isotope scattering but none by spins, and wave-like tunnelling between branches, on forces from r²SCAN+U", "program": "The DFT code, phono3py 4.13 and FourPhonon 1.3, with our own scripts for the force constants", "known_error": "In our test of r²SCAN near 300 K on 44 crystals that are bonded in three dimensions, it lay typically 13% above single crystals' measured values and 50% above polycrystals', and one in ten was off by a factor of 2. None of those was a metal or a magnet, or held hydrogen."}, "notes": ["The conductivity is a mean over directions, for the perfect lattice as it is at 0 K, whether or not that survives to this temperature.", "The force constants were fitted to the forces in 76 randomly displaced supercells, with Born charges found by perturbation theory with PBEsol+U, on the crystal as relaxed in that, with a U of 3.9 eV on Mn.", "The strongest bonds set the cubic forces' share, which says little of a loosely held atom.", "The carriers' medians are weighted by the heat that each mode carries, and that of the free path needn't be the product of the other two. These medians follow whichever modes still carry the heat, so more scattering can raise them.", "The carriers' speed along a direction is only its part that way, and the figures that name no direction are of the mean.", "Branches are counted from the lowest at each wavevector.", "The phonons' mesh has 1,950 wavevectors, and a listed mode's share of the heat is that of all its equivalent wavevectors together. The modes nearest Γ also stand for the longer waves that the mesh misses, so their shares, and those of the lowest frequencies, depend on the mesh.", "Tunnelling between branches is in the conductivity, and is left out of the shares of the heat and of the medians.", "The crystal is taken as perfectly ordered, and any mixing of its elements on one kind of site, as in a solid solution, would usually lower the conductivity, and greatly if their masses differ widely.", "The heat capacity and the diffusivity too are the vibrations' alone.", "Wavevectors q are in the reciprocal axes of the conventional cell.", "The remaining notes are on the crystal's structure and ground state.", "In our tests on oxides, the gap in r²SCAN with a U missed measured ones by 0.5 eV on average, and was about as often too wide as too narrow.", "r²SCAN+U can choose the wrong magnetic order, or give one to a crystal that really has none."], "values": {"conductivity_W_per_m_K": 10, "conductivity_by_axis_W_per_m_K": {"a": 19, "b": 4.9, "c": 7.9}, "isotopically_pure_conductivity_W_per_m_K": 10, "conductivity_in_100_nm_grains_W_per_m_K": 7.4, "conductivity_by_axis_within_one_100_nm_grain_W_per_m_K": {"a": 14, "b": 3.4, "c": 5.1}, "frequency_below_which_heat_is_carried_in_100_nm_grains_cm-1": {"50%": 111, "90%": 332}, "percent_of_heat_by_the_lowest_three_branches_in_100_nm_grains": 63, "lattice_thermal_diffusivity_mm2_per_s": 4.0, "isochoric_heat_capacity_MJ_per_m3_K": 2.61, "heat_carriers": {"median_free_path_nm": 30, "median_speed_km_per_s": 3.6, "median_lifetime_ps": 6.0, "percent_of_heat_capacity_that_carries_half_the_heat": 1.7}, "heat_carriers_along_the_best_direction": {"median_speed_km_per_s": 4.2, "median_lifetime_ps": 5.7, "percent_of_heat_capacity_that_carries_half_the_heat": 1.2}, "heat_carriers_along_the_worst_direction": {"median_speed_km_per_s": 2.0, "median_lifetime_ps": 7.4, "percent_of_heat_capacity_that_carries_half_the_heat": 0.69}, "frequency_below_which_heat_is_carried_cm-1": {"50%": 89, "90%": 300}, "percent_of_heat_by_frequency_cm-1": {"0 to 50": 23, "50 to 100": 35, "100 to 150": 15, "150 to 200": 9, "200 to 250": 4, "250 to 300": 5, "300 to 350": 4, "350 to 400": 1, "400 to 450": 1, "over 450": 5}, "percent_of_heat_by_branch": {"1": 19, "2": 33, "3": 21, "4": 3, "5": 3, "6": 3, "7 to 18": 18}, "modes_that_carry_the_most_heat": [{"branch": 2, "at": "q = (0, 0, 1/5)", "equivalent_wavevectors": 2, "frequency_cm-1": 23, "speed_km_per_s": 3.2, "lifetime_ps": 190, "percent_of_heat": 2.4}, {"branch": 3, "at": "q = (1/15, 1/13, 1/5)", "equivalent_wavevectors": 8, "frequency_cm-1": 67, "speed_km_per_s": 7.6, "lifetime_ps": 12, "percent_of_heat": 2.3}, {"branch": 2, "at": "q = (1/15, 0, 0)", "equivalent_wavevectors": 2, "frequency_cm-1": 20, "speed_km_per_s": 3.5, "lifetime_ps": 200, "percent_of_heat": 2.3}, {"branch": 3, "at": "q = (1/15, 0, 1/5)", "equivalent_wavevectors": 4, "frequency_cm-1": 64, "speed_km_per_s": 8.2, "lifetime_ps": 15, "percent_of_heat": 1.9}, {"branch": 3, "at": "q = (1/15, 1/13, 0)", "equivalent_wavevectors": 4, "frequency_cm-1": 58, "speed_km_per_s": 8.8, "lifetime_ps": 14, "percent_of_heat": 1.8}, {"branch": 1, "at": "q = (1/15, 1/13, 0)", "equivalent_wavevectors": 4, "frequency_cm-1": 25, "speed_km_per_s": 3.1, "lifetime_ps": 100, "percent_of_heat": 1.8}, {"branch": 3, "at": "q = (0, 0, 1/5)", "equivalent_wavevectors": 2, "frequency_cm-1": 40, "speed_km_per_s": 5.5, "lifetime_ps": 42, "percent_of_heat": 1.6}, {"branch": 2, "at": "q = (0, 1/13, 0)", "equivalent_wavevectors": 2, "frequency_cm-1": 15, "speed_km_per_s": 2.6, "lifetime_ps": 220, "percent_of_heat": 1.4}], "heat_capacity_weighted_anharmonic_linewidth_percent_of_frequency": 2.9, "cubic_forces_at_classical_thermal_displacements_percent_of_harmonic": 17, "four_phonon_percent_of_heat_carrying_phonons_scattering": 14, "tunnelling_percent_of_conductivity": 3}, "structure": {"cell": {"a": 3.757, "b": 4.312, "c": 9.229}, "sites": [["Mn", "4e", 0, 0.25, 0.1342], ["O", "4e", 0, 0.25, 0.3366], ["F", "4e", 0, 0.25, 0.9241]], "relaxed_in": "r²SCAN+U (U = 1.7 eV on Mn)", "starting_structure": "a calculated one from the Materials Project"}, "ground_state": {"method": "r²SCAN+U", "program": "dft", "energy_above_hull_meV_per_atom": 36, "magnetic_order": "antiferromagnetic"}, "notes_on_the_results": {"notes": ["The forces are those of the antiferromagnetic state that was calculated, at 0 K. Its spins or orbitals then have less symmetry than the crystal, so the fit averages the force constants over their domains, and misses the harmonic forces by 1.6%. Heat that the spins carry is left out, and so is their scattering of phonons. That scattering would lower the lattice's part, above all where the spins are disordered. In our test at 300 K, MnF₂, MnO and MnTe, and NiO and Fe₂O₃ with a U, came out at 0.7 to 1.4 times their measured conductivities, but Cr₂O₃ at 3.4 times.", "The conductivity would be 20% higher without four-phonon scattering, and 2% lower in the relaxation-time approximation.", "Our own correction for the longest sound waves, which phono3py's mesh samples poorly, gives 9% of the conductivity.", "The grains' walls are taken to scatter every phonon. The conductivity in grains includes 0.32 W/(m K) of tunnelling, which was calculated again with the walls' scattering added to the modes' widths. The values by axis within one grain include tunnelling.", "Tunnelling isn't calculated again for the mean values without four-phonon scattering and with one isotope of each element, but is held at 0.32 W/(m K).", "By the fitted force constants, the lowest optical mode at Γ is 146 cm⁻¹, moving the atoms mostly along b, with 94% of its kinetic energy on O; and the lowest mode of the waves that double the cell, at the zone-boundary point q = (0, 0, 1), is 69 cm⁻¹, moving the atoms mostly along b, with 65% of its kinetic energy on Mn, 23% on F and 13% on O. A mode can be low because its atoms are heavy, so these shares needn't show which atom is held most loosely.", "A separate calculation of its harmonic spectrum, by frozen waves, found no imaginary mode at its own wavevectors.", "The remaining notes are on the crystal's structure and ground state.", "The crystal's relaxation began in space group C2/m with 6 atoms in the primitive cell, and ended within 0.03 Å of the higher symmetry of space group Imma.", "Another structure of this formula, one from the Materials Project in space group Cmmm, lies 22 meV per atom below the crystal."]}, "run_times": {"this_property": ["Drawing of randomly displaced supercells: 2 s on 4 vCPUs (AMD EPYC).", "r²SCAN+U single point, 80 runs (spin-polarised): from 9 s (36 atoms, 12 k-points) to 92 s (60 atoms, 10 k-points) on 16 vCPUs, summing to 35 min.", "PBEsol+U single point, 5 runs (12 atoms, spin-polarised): from 11 s (30 k-points, light settings) to 35 s (240 k-points) on 4 vCPUs (Intel Xeon), summing to 87 s.", "PBEsol+U search for the lowest filling of the orbitals, 2 runs (12 atoms, 24 k-points, spin-polarised, light settings): 9 to 11 s each on 4 vCPUs (Intel Xeon).", "PBEsol+U relaxation (12 atoms, 72 k-points, spin-polarised, 6 steps): 6 s on 16 vCPUs (AMD EPYC).", "PBEsol+U single point with band energies, 2 runs (12 atoms, 240 k-points, spin-polarised): 9 s (bands at 134 k-points) and 9 s (bands at 35 k-points) on 16 vCPUs.", "PBEsol+U DFPT permittivity and Born charges with their ground state (12 atoms, 108 k-points, further k-points of its own for the field's response, spin-polarised): 67 s on 16 vCPUs (Intel Xeon).", "phono3py and FourPhonon, phonon Boltzmann transport with three-phonon scattering and randomly sampled four-phonon processes, after a fit of force constants to given forces (6 atoms, 1,950 three-phonon q-points): 3.6 min on 16 vCPUs (AMD EPYC).", "Together these used 11 vCPU-hours."]}}